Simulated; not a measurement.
{"series": "on hydroxylated monoclinic HfO₂(-111), with 2.3 terminal OH and 2.3 bridging OH per nm²: first HfL₄ binds at O–H and loses L as HL; and in this step one grafted L takes a hydrogen from another and leaves as HL", "what_changes": "the ligand L", "about": "These values are gathered from the members' own records, and the series may have further members that aren't given here. A pair of members is compared in the methods that have both. The methods disagree on it if two put it in opposite orders, each by more than any stated margin, and it's otherwise too close to tell if one is within that margin. Signs are counted likewise. A percentage is null where the mean size is within the margin. Agreement between methods doesn't show that they're right.", "quantities": [{"quantity": "the barrier from the lowest earlier minimum on the surface to the saddle, in eV", "methods_and_checks": ["Plane-wave PAW DFT on slabs in the DFT code, with no zero-point terms. A learned potential proposed the structures, r²SCAN+rVV10 converged them, and any other method is a single point on those. This sort of step hasn't been checked against measurements. Where 17 of our saddles' energies from the gas were set against experiments, mostly for small molecules on silicon and metals, r²SCAN+rVV10 was off by 0.38 eV on average (70% of their mean size), and too low in 16. On the same structures the error was 0.30 eV (55%) in rev-vdW-DF2, 0.28 eV (51%) in RPBE. RPBE has no dispersion term, so can put a state that dispersion binds, as it does a large adsorbed molecule, far too high. The methods' agreement is therefore also counted without it."], "members": [{"member": "NEtMe", "r²SCAN+rVV10": 1.59, "HSE06-D3(BJ)": 1.56, "rev-vdW-DF2": 1.49, "RPBE": 1.45, "ωB97M-V": 1.77}, {"member": "NMe₂", "r²SCAN+rVV10": 1.61, "HSE06-D3(BJ)": 1.63, "rev-vdW-DF2": 1.55, "RPBE": 1.56, "ωB97M-V": 1.8}], "agreement": {"margin": 0.03, "all methods but RPBE": {"on_each_member's_sign": {"agree": 2, "disagree": 0}, "on_each_pair's_order": {"agree": 0, "disagree": 0, "too_close_to_tell": 1}}, "all methods": {"on_each_member's_sign": {"agree": 2, "disagree": 0}, "on_each_pair's_order": {"agree": 0, "disagree": 0, "too_close_to_tell": 1}}, "HSE06-D3(BJ) against r²SCAN+rVV10": {"on_each_member's_sign": {"agree": 2, "disagree": 0}, "on_each_pair's_order": {"agree": 0, "disagree": 0, "too_close_to_tell": 1}, "mean_difference": -0.005, "mean_absolute_difference_as_percent_of_the_mean_size": 1.6, "mean_absolute_difference_in_changes_between_members_as_percent_of_their_mean_size": null}, "rev-vdW-DF2 against r²SCAN+rVV10": {"on_each_member's_sign": {"agree": 2, "disagree": 0}, "on_each_pair's_order": {"agree": 0, "disagree": 0, "too_close_to_tell": 1}, "mean_difference": -0.08, "mean_absolute_difference_as_percent_of_the_mean_size": 5.0, "mean_absolute_difference_in_changes_between_members_as_percent_of_their_mean_size": null}, "ωB97M-V against r²SCAN+rVV10": {"on_each_member's_sign": {"agree": 2, "disagree": 0}, "on_each_pair's_order": {"agree": 0, "disagree": 0, "too_close_to_tell": 1}, "mean_difference": 0.185, "mean_absolute_difference_as_percent_of_the_mean_size": 11.6, "mean_absolute_difference_in_changes_between_members_as_percent_of_their_mean_size": null}, "RPBE against r²SCAN+rVV10": {"on_each_member's_sign": {"agree": 2, "disagree": 0}, "on_each_pair's_order": {"agree": 0, "disagree": 0, "too_close_to_tell": 1}, "mean_difference": -0.095, "mean_absolute_difference_as_percent_of_the_mean_size": 5.9, "mean_absolute_difference_in_changes_between_members_as_percent_of_their_mean_size": null}}}, {"quantity": "the largest rise on the whole way from the reactants to the products, any desorption included, in eV", "methods_and_checks": ["Plane-wave PAW DFT on slabs in the DFT code, with no zero-point terms. A learned potential proposed the structures, r²SCAN+rVV10 converged them, and any other method is a single point on those. This sort of step hasn't been checked against measurements. Where 17 of our saddles' energies from the gas were set against experiments, mostly for small molecules on silicon and metals, r²SCAN+rVV10 was off by 0.38 eV on average (70% of their mean size), and too low in 16. On the same structures the error was 0.30 eV (55%) in rev-vdW-DF2, 0.28 eV (51%) in RPBE. RPBE has no dispersion term, so can put a state that dispersion binds, as it does a large adsorbed molecule, far too high. The methods' agreement is therefore also counted without it."], "members": [{"member": "NEtMe", "r²SCAN+rVV10": 2.36, "HSE06-D3(BJ)": 2.31, "rev-vdW-DF2": 2.19, "RPBE": 1.45, "ωB97M-V": 2.44}, {"member": "NMe₂", "r²SCAN+rVV10": 2.35, "HSE06-D3(BJ)": 2.31, "rev-vdW-DF2": 2.23, "RPBE": 1.56, "ωB97M-V": 2.4}], "agreement": {"margin": 0.03, "all methods but RPBE": {"on_each_member's_sign": {"agree": 2, "disagree": 0}, "on_each_pair's_order": {"agree": 0, "disagree": 1}}, "all methods": {"on_each_member's_sign": {"agree": 2, "disagree": 0}, "on_each_pair's_order": {"agree": 0, "disagree": 1}}, "HSE06-D3(BJ) against r²SCAN+rVV10": {"on_each_member's_sign": {"agree": 2, "disagree": 0}, "on_each_pair's_order": {"agree": 0, "disagree": 0, "too_close_to_tell": 1}, "mean_difference": -0.045, "mean_absolute_difference_as_percent_of_the_mean_size": 1.9, "mean_absolute_difference_in_changes_between_members_as_percent_of_their_mean_size": null}, "rev-vdW-DF2 against r²SCAN+rVV10": {"on_each_member's_sign": {"agree": 2, "disagree": 0}, "on_each_pair's_order": {"agree": 0, "disagree": 0, "too_close_to_tell": 1}, "mean_difference": -0.145, "mean_absolute_difference_as_percent_of_the_mean_size": 6.2, "mean_absolute_difference_in_changes_between_members_as_percent_of_their_mean_size": null}, "ωB97M-V against r²SCAN+rVV10": {"on_each_member's_sign": {"agree": 2, "disagree": 0}, "on_each_pair's_order": {"agree": 0, "disagree": 0, "too_close_to_tell": 1}, "mean_difference": 0.065, "mean_absolute_difference_as_percent_of_the_mean_size": 2.8, "mean_absolute_difference_in_changes_between_members_as_percent_of_their_mean_size": null}, "RPBE against r²SCAN+rVV10": {"on_each_member's_sign": {"agree": 2, "disagree": 0}, "on_each_pair's_order": {"agree": 0, "disagree": 0, "too_close_to_tell": 1}, "mean_difference": -0.85, "mean_absolute_difference_as_percent_of_the_mean_size": 36.1, "mean_absolute_difference_in_changes_between_members_as_percent_of_their_mean_size": null}}}, {"quantity": "the reaction energy, in eV", "methods_and_checks": ["Plane-wave PAW DFT on slabs in the DFT code, with no zero-point terms. A learned potential proposed the structures, r²SCAN+rVV10 converged them, and any other method is a single point on those. This sort of step hasn't been checked against measurements. Where 17 of our saddles' energies from the gas were set against experiments, mostly for small molecules on silicon and metals, r²SCAN+rVV10 was off by 0.38 eV on average (70% of their mean size), and too low in 16. On the same structures the error was 0.30 eV (55%) in rev-vdW-DF2, 0.28 eV (51%) in RPBE. RPBE has no dispersion term, so can put a state that dispersion binds, as it does a large adsorbed molecule, far too high. The methods' agreement is therefore also counted without it."], "members": [{"member": "NEtMe", "r²SCAN+rVV10": 2.21, "HSE06-D3(BJ)": 2.17, "rev-vdW-DF2": 2.07, "RPBE": 1.15, "ωB97M-V": 2.29}, {"member": "NMe₂", "r²SCAN+rVV10": 2.35, "HSE06-D3(BJ)": 2.31, "rev-vdW-DF2": 2.23, "RPBE": 1.53, "ωB97M-V": 2.4}], "agreement": {"margin": 0.03, "all methods but RPBE": {"on_each_member's_sign": {"agree": 2, "disagree": 0}, "on_each_pair's_order": {"agree": 1, "disagree": 0}}, "all methods": {"on_each_member's_sign": {"agree": 2, "disagree": 0}, "on_each_pair's_order": {"agree": 1, "disagree": 0}}, "HSE06-D3(BJ) against r²SCAN+rVV10": {"on_each_member's_sign": {"agree": 2, "disagree": 0}, "on_each_pair's_order": {"agree": 1, "disagree": 0}, "mean_difference": -0.04, "mean_absolute_difference_as_percent_of_the_mean_size": 1.8, "mean_absolute_difference_in_changes_between_members_as_percent_of_their_mean_size": 0.0}, "rev-vdW-DF2 against r²SCAN+rVV10": {"on_each_member's_sign": {"agree": 2, "disagree": 0}, "on_each_pair's_order": {"agree": 1, "disagree": 0}, "mean_difference": -0.13, "mean_absolute_difference_as_percent_of_the_mean_size": 5.7, "mean_absolute_difference_in_changes_between_members_as_percent_of_their_mean_size": 14.3}, "ωB97M-V against r²SCAN+rVV10": {"on_each_member's_sign": {"agree": 2, "disagree": 0}, "on_each_pair's_order": {"agree": 1, "disagree": 0}, "mean_difference": 0.065, "mean_absolute_difference_as_percent_of_the_mean_size": 2.9, "mean_absolute_difference_in_changes_between_members_as_percent_of_their_mean_size": 21.4}, "RPBE against r²SCAN+rVV10": {"on_each_member's_sign": {"agree": 2, "disagree": 0}, "on_each_pair's_order": {"agree": 1, "disagree": 0}, "mean_difference": -0.94, "mean_absolute_difference_as_percent_of_the_mean_size": 41.2, "mean_absolute_difference_in_changes_between_members_as_percent_of_their_mean_size": 171.4}}}]}